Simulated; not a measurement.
{"material": "amorphous SiO₂/largely crystalline HfO₂ with an oxide layer of Be", "family": "dipole layers between amorphous silica and largely crystalline hafnia", "design": {"dopant": "Be", "codopant": null, "share": 50}, "added_cations_1e14_per_cm2": {"Be": 7.26}, "method": "Learned potentials made this structure. NEP89 quenched the two films, and PET-MAD relaxed them, and then, with every mass set to 25 u, melted the middle of the stack at 5000 K, held it at 3200 K for 4.5 ps, cooled it to 1400 K in 9 ps and then to 100 K, and relaxed it. r²SCAN at 500 eV (PAW, Γ point, dipole correction) then relaxed it for up to 12 steps, towards 0.12 eV/Å. Atoms tagged 0 stayed where the potentials put them, and those tagged 2 moved as one body. The undoped stacks' and crystalline oxides' values were calculated beforehand in the DFT code, with the same PAW files. A threshold shift is the vacuum step of a blank, which is the same stack with a layer of HfO₂, less this stack's.", "check_against_measurements": "This method missed its check: for six elements, differences between mean shifts were 0.32 V off, where 0.25 was allowed and predicting no change gives 0.44. That supports a large change's direction, and not its size. The other quantities are unchecked. No measured shift was compared for Be.", "limits": "There is no silicon channel, gate metal or fixed charge, and the layer was put at the interface by hand. The potentials have no explicit long-range electrostatics. PET-MAD's energies favour large dipoles more than r²SCAN's do, so it probably exaggerates differences between layers. The slab's free faces can set its gap. The melt's height is fixed by an assumed volume for each oxide, which the added thickness mostly repeats.", "note": "This is one small glass. Its step scatters from glass to glass by 0.6 to 1.2 V, depending on the layer, so only the mean of many is a prediction. A state's shares are as the DFT code divides it among the atoms, and another division would give other shares.", "zero_of_the_shifts": "The blank only adds HfO₂ to HfO₂, which should shift nothing, yet its vacuum step lies 0.26 ± 0.05 V from that of the stack with no layer, for an unknown cause. So the zero of these shifts is unsure by about that much, and those from the blank were mostly more negative than the measured ones.", "threshold_shift_of_all_cells_V": {"mean": 0.151, "standard_error": 0.078, "cells": 127, "mean_from_the_stack_with_no_layer": 0.411}, "r2SCAN": {"vacuum_step_hafnia_less_silica_eV": -1.112, "slab_gap_eV": 4.043, "highest_filled_state_shares": {"O": 0.93, "Si": 0.02, "Hf": 0.04, "Be": 0.02}, "lowest_empty_state_shares": {"O": 0.4, "Si": 0.0, "Hf": 0.6, "Be": 0.0}, "threshold_shift_V": -0.459, "largest_force_left_eV_per_angstrom": 0.061, "dopants": {"Be": {"effective_coordination_number": 3.14, "oxygen_bond_angstrom": 1.573, "share_of_its_oxygens_on_Si": 0.43, "share_of_its_oxygens_on_Hf": 0.65}}, "Si_O_Si_bridges": 38, "oxygens_on_one_Si": 19, "O_O_bonds": 0}, "structure_from_the_learned_potentials": {"cell_angstrom": [10.5, 10.5, 28.0], "elements": "O Si Si O O Si Si O O Si O O O O O O Si Si O O O O O Si O O O O O Si O O Si Si Si O O O O O Si O Si O O Si O Si O O O O O O Si Si Si O Si O Si O O O O O Si Si Si O O O O O O O Hf O O Hf Hf O Hf O Hf O O Hf O O O Hf O O Hf O Hf O O Hf O O O O Hf O O O Hf Hf O O O Hf O Hf O Hf O O O Hf O Hf O Hf O O O Hf O O Hf O O Hf O Hf O O O Hf O O Be Be O Be O Be Be Be O O O Be Be O O O", "tags": "0111011010010010000011001111000001011000110100110100011000110100110110001221211212112121121222211112112222122112222121112112211212111221221121221111111111111111", "positions_angstrom": [[3.617, 1.126, 7.552], [10.42, 3.963, 11.757], [7.726, 2.693, 11.05], [8.447, 1.35, 10.49], [2.63, 7.328, 5.726], [7.07, 6.615, 11.966], [2.305, 1.768, 11.545], [6.095, 4.151, 5.963], [4.629, 9.898, 15.624], [1.507, 3.139, 6.348], [9.418, 0.23, 6.18], [1.699, 8.422, 10.05], [2.141, 4.634, 6.11], [0.182, 6.115, 6.172], [6.318, 2.952, 10.294], [10.441, 2.784, 6.016], [6.279, 2.517, 6.153], [1.749, 6.162, 6.502], [7.219, 9.412, 7.031], [8.988, 1.961, 8.102], [2.373, 0.046, 11.657], [9.813, 4.337, 13.151], [2.459, 2.173, 5.452], [8.832, 9.543, 7.132], [0.368, 7.202, 16.927], [4.279, 8.664, 11.012], [6.882, 8.07, 12.643], [9.86, 9.123, 18.48], [9.32, 8.074, 6.736], [2.61, 7.685, 8.821], [4.846, 8.746, 6.492], [6.202, 2.205, 7.752], [6.778, 5.261, 6.953], [3.417, 8.804, 15.305], [9.443, 6.507, 7.108], [8.931, 3.92, 10.674], [7.528, 2.546, 12.591], [1.699, 2.822, 7.943], [9.465, 6.393, 8.739], [7.808, 2.2, 5.701], [8.39, 10.013, 15.223], [5.831, 6.453, 10.922], [3.26, 8.761, 6.269], [0.328, 0.384, 10.213], [5.09, 1.649, 5.436], [9.194, 1.832, 6.478], [2.809, 1.768, 10.033], [1.088, 9.615, 11.016], [9.324, 9.931, 8.631], [8.461, 6.638, 11.049], [3.969, 6.852, 9.135], [2.619, 8.9, 7.747], [6.53, 4.688, 8.453], [9.107, 6.481, 14.409], [2.182, 4.256, 15.25], [3.077, 2.262, 8.579], [6.088, 8.315, 7.399], [6.265, 6.781, 6.908], [9.401, 5.697, 10.192], [0.349, 5.259, 10.81], [3.602, 1.123, 5.922], [3.416, 2.21, 12.55], [8.343, 5.433, 6.608], [1.749, 6.509, 8.109], [7.24, 5.383, 12.939], [4.883, 0.03, 12.714], [5.746, 3.326, 8.83], [9.462, 0.853, 9.349], [5.045, 7.601, 10.121], [5.972, 8.356, 9.031], [3.092, 10.142, 5.419], [4.138, 3.494, 8.68], [7.604, 0.276, 14.013], [0.333, 7.902, 20.558], [0.382, 9.653, 22.512], [7.207, 8.878, 15.507], [1.748, 9.651, 21.038], [1.882, 9.304, 14.939], [5.564, 1.946, 14.287], [6.997, 2.644, 21.056], [6.22, 9.81, 17.227], [5.585, 0.899, 20.568], [10.21, 5.747, 15.737], [2.95, 1.493, 16.789], [9.588, 4.395, 22.148], [9.729, 6.31, 19.037], [8.44, 9.649, 22.578], [8.878, 4.447, 18.626], [0.238, 4.616, 17.56], [8.108, 4.394, 20.769], [5.64, 3.928, 16.88], [6.997, 6.145, 21.056], [3.183, 9.649, 22.572], [8.442, 6.148, 22.578], [1.748, 2.65, 21.035], [8.155, 0.35, 16.642], [3.848, 7.881, 18.568], [7.176, 5.822, 18.972], [7.286, 2.857, 18.933], [7.0, 9.646, 21.052], [7.333, 9.904, 18.907], [2.11, 9.51, 18.802], [5.627, 2.644, 22.528], [5.581, 4.394, 20.57], [1.746, 6.151, 21.038], [2.863, 7.902, 20.754], [1.549, 5.668, 14.902], [8.111, 7.896, 20.764], [9.587, 7.897, 22.148], [3.382, 4.435, 18.68], [4.568, 5.956, 18.395], [5.582, 7.89, 20.569], [8.441, 2.644, 22.581], [9.589, 0.898, 22.147], [5.627, 6.143, 22.528], [0.966, 9.157, 17.098], [0.331, 4.4, 20.556], [3.695, 1.02, 18.592], [9.9, 9.523, 15.017], [4.629, 9.726, 18.586], [0.384, 2.65, 22.513], [0.943, 2.545, 17.255], [2.04, 2.611, 18.979], [4.33, 4.398, 22.15], [5.626, 9.647, 22.519], [5.86, 9.156, 13.87], [8.268, 5.129, 16.768], [2.865, 0.899, 20.752], [5.542, 1.316, 17.336], [4.33, 7.898, 22.15], [2.048, 6.177, 18.933], [4.534, 2.809, 18.922], [9.07, 0.535, 18.488], [2.861, 4.403, 20.754], [0.383, 6.148, 22.514], [4.517, 2.59, 15.855], [0.336, 0.904, 20.556], [4.331, 0.897, 22.148], [0.922, 3.206, 15.345], [0.321, 0.592, 17.21], [8.114, 0.897, 20.761], [6.376, 5.864, 17.258], [3.184, 2.65, 22.564], [3.184, 6.152, 22.569], [5.986, 2.721, 18.141], [7.01, 1.678, 13.684], [5.689, 7.801, 17.341], [0.592, 6.086, 18.209], [0.42, 9.164, 12.4], [0.556, 9.282, 13.939], [3.879, 9.875, 11.748], [9.725, 7.808, 19.348], [3.536, 3.762, 14.576], [2.98, 8.132, 16.762], [2.727, 4.117, 16.854], [4.601, 1.501, 13.122], [8.662, 5.373, 13.474], [4.226, 7.983, 14.17], [9.696, 2.499, 18.362], [0.936, 2.699, 11.677]]}, "structure_after_r2SCAN": {"cell_angstrom": [10.5, 10.5, 28.0], "elements": "O Si Si O O Si Si O O Si O O O O O O Si Si O O O O O Si O O O O O Si O O Si Si Si O O O O O Si O Si O O Si O Si O O O O O O Si Si Si O Si O Si O O O O O Si Si Si O O O O O O O Hf O O Hf Hf O Hf O Hf O O Hf O O O Hf O O Hf O Hf O O Hf O O O O Hf O O O Hf Hf O O O Hf O Hf O Hf O O O Hf O Hf O Hf O O O Hf O O Hf O O Hf O Hf O O O Hf O O Be Be O Be O Be Be Be O O O Be Be O O O", "tags": "0111011010010010000011001111000001011000110100110100011000110100110110001221211212112121121222211112112222122112222121112112211212111221221121221111111111111111", "positions_angstrom": [[3.617, 1.126, 7.552], [10.45, 3.976, 11.734], [7.76, 2.72, 11.01], [8.484, 1.363, 10.487], [2.63, 7.328, 5.726], [7.086, 6.628, 11.968], [2.322, 1.777, 11.556], [6.095, 4.151, 5.963], [4.775, 10.072, 15.551], [1.507, 3.139, 6.348], [9.418, 0.23, 6.18], [1.706, 8.42, 10.044], [2.141, 4.634, 6.11], [0.182, 6.115, 6.172], [6.332, 2.938, 10.282], [10.441, 2.784, 6.016], [6.279, 2.517, 6.153], [1.749, 6.162, 6.502], [7.219, 9.412, 7.031], [8.988, 1.961, 8.102], [2.426, 0.056, 11.612], [9.831, 4.349, 13.118], [2.459, 2.173, 5.452], [8.832, 9.543, 7.132], [0.519, 7.463, 16.843], [4.296, 8.672, 11.01], [6.92, 8.098, 12.618], [10.034, 9.379, 18.428], [9.32, 8.074, 6.736], [2.61, 7.685, 8.821], [4.846, 8.746, 6.492], [6.202, 2.205, 7.752], [6.778, 5.261, 6.953], [3.548, 8.993, 15.248], [9.443, 6.507, 7.108], [8.956, 3.939, 10.616], [7.61, 2.642, 12.556], [1.699, 2.822, 7.943], [9.465, 6.393, 8.739], [7.808, 2.2, 5.701], [8.512, 10.178, 15.148], [5.845, 6.456, 10.927], [3.26, 8.761, 6.269], [0.372, 0.397, 10.168], [5.09, 1.649, 5.436], [9.194, 1.832, 6.478], [2.872, 1.811, 10.058], [1.13, 9.638, 10.993], [9.324, 9.931, 8.631], [8.467, 6.624, 11.038], [3.969, 6.852, 9.135], [2.619, 8.9, 7.747], [6.53, 4.688, 8.453], [9.235, 6.596, 14.271], [2.343, 4.493, 15.114], [3.077, 2.262, 8.579], [6.088, 8.315, 7.399], [6.265, 6.781, 6.908], [9.41, 5.687, 10.185], [0.369, 5.276, 10.798], [3.602, 1.123, 5.922], [3.359, 2.197, 12.651], [8.343, 5.433, 6.608], [1.749, 6.509, 8.109], [7.27, 5.426, 12.975], [4.972, 0.111, 12.631], [5.746, 3.326, 8.83], [9.482, 0.856, 9.341], [5.049, 7.598, 10.126], [5.972, 8.356, 9.031], [3.092, 10.142, 5.419], [4.138, 3.494, 8.68], [7.675, 0.393, 13.938], [0.555, 8.159, 20.469], [0.604, 9.91, 22.424], [7.36, 9.028, 15.466], [1.97, 9.908, 20.949], [2.02, 9.505, 14.868], [5.622, 2.057, 14.216], [7.219, 2.901, 20.968], [6.377, 10.05, 17.165], [5.808, 1.156, 20.479], [10.34, 6.005, 15.667], [3.126, 1.741, 16.711], [9.81, 4.652, 22.06], [9.931, 6.558, 18.96], [8.663, 9.906, 22.489], [9.077, 4.69, 18.544], [0.438, 4.864, 17.458], [8.33, 4.651, 20.681], [5.83, 4.175, 16.778], [7.219, 6.402, 20.967], [3.406, 9.906, 22.484], [8.664, 6.406, 22.489], [1.97, 2.907, 20.947], [8.3, 0.566, 16.534], [4.035, 8.119, 18.506], [7.382, 6.083, 18.891], [7.47, 3.112, 18.832], [7.222, 9.903, 20.963], [7.514, 10.16, 18.82], [2.289, 9.769, 18.735], [5.849, 2.902, 22.44], [5.803, 4.651, 20.481], [1.969, 6.408, 20.949], [3.085, 8.158, 20.665], [1.669, 5.894, 14.803], [8.333, 8.153, 20.676], [9.809, 8.154, 22.059], [3.523, 4.684, 18.568], [4.753, 6.18, 18.345], [5.804, 8.147, 20.481], [8.663, 2.901, 22.493], [9.811, 1.155, 22.058], [5.85, 6.4, 22.44], [1.134, 9.404, 17.052], [0.553, 4.657, 20.468], [3.896, 1.285, 18.516], [10.025, 9.708, 14.951], [4.806, 9.976, 18.523], [0.606, 2.907, 22.425], [1.13, 2.776, 17.145], [2.225, 2.871, 18.88], [4.552, 4.655, 22.062], [5.848, 9.904, 22.43], [5.99, 9.278, 13.824], [8.454, 5.375, 16.699], [3.087, 1.156, 20.663], [5.707, 1.564, 17.245], [4.552, 8.155, 22.062], [2.231, 6.44, 18.838], [4.72, 3.092, 18.816], [9.236, 0.794, 18.379], [3.083, 4.66, 20.665], [0.605, 6.406, 22.426], [4.658, 2.864, 15.767], [0.558, 1.161, 20.467], [4.553, 1.154, 22.06], [1.125, 3.399, 15.227], [0.479, 0.831, 17.104], [8.336, 1.154, 20.673], [6.544, 6.113, 17.204], [3.406, 2.907, 22.476], [3.406, 6.409, 22.481], [6.164, 2.993, 18.028], [7.054, 1.783, 13.625], [5.842, 8.041, 17.295], [0.772, 6.342, 18.114], [0.471, 9.223, 12.387], [0.677, 9.429, 13.905], [3.941, 9.909, 11.725], [9.917, 8.055, 19.283], [3.716, 4.036, 14.443], [3.127, 8.36, 16.717], [2.918, 4.348, 16.719], [4.629, 1.544, 13.114], [8.719, 5.42, 13.455], [4.341, 8.122, 14.141], [9.888, 2.746, 18.269], [0.941, 2.697, 11.641]]}, "run_times": ["melt and quench of 2 cells with the learned potential PET-MAD, 64 runs (160 atoms): 2,552 to 5,423 s each on 4 vCPUs (AMD EPYC, Intel Xeon).", "r²SCAN relaxation, 127 runs (160 atoms): 100 to 763 s each on 16 vCPUs (AMD EPYC, Intel Xeon).", "HSE06 single point, 4 runs (160 atoms): 381 to 795 s each on 16 vCPUs (AMD EPYC, Intel Xeon)."]}